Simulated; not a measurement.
{"subject": "A step of wet etching: the Si–O bond of Si(CH₃)₃–OSi(OH)₃, attacked in water by water, helped by acetic acid, with 3 further water molecules", "context": "The cluster is a free molecule that stands for one site of a silylated oxide or low-k film, with no lattice to hold it. The etchant is met in etchants and developers with acetic acid. Clusters and etchants are crossed systematically, so this needn't be a workable etch, and one step's rate isn't a film's etch rate.", "cluster_smiles": "C[Si:1](C)(C)[O:2][Si](O)(O)O", "etchant_smiles": "[OH2:3].CC(O)=O", "numbered_atoms": "1 is the centre, 2 leaves it, and 3 or an atom like it attacks. Protons on N, O, S and halogens are free to move, so the names are of the starting forms.", "total_charge": 0, "method": {"search": "A learned potential (OrbMol-v2), with a correction for the solvent that we fitted to DFT, searched at random for the complexes, intermediates and saddles, with protons passing directly or by way of the other molecules. It kept only paths on which the named etchant breaks the named bond, though a water may bind the centre too, and which leave the cluster's other bonds whole. So an attack by another of the molecules, on another bond or on a capping group may be faster. Most of that search ran on a quicker network that we taught to copy the potential, which then refined the lowest. All structures are closed shells, so no path by way of radicals, or of the solid's own electrons and holes, was searched.", "structures_and_vibrations": "B3LYP-D4 in PySCF, in a C-PCM continuum of water with SMD's radii (but at least 2 Å for metals), then converged the lowest candidates, followed each saddle downhill to both its ends by relaxations in short steps, and gave the vibrations, by differences of its forces. Its basis is def2-SVP on H to F, and def2-TZVP on heavier atoms without the main groups' f functions, with diffuse functions on N, chalcogens and halogens. Every structure, vibration and energy here is from DFT or beyond. ", "energies": "Final energies are single points by PySCF, in the def2-TZVPD basis with density fitting, in SMD's continuum of water at 25 °C, with SMD18's radii for Br and I and at least 2 Å for each metal. Elements past Kr have def2's scalar-relativistic core potentials, and there is no other relativity, no spin–orbit coupling and no counterpoise correction. The second continuum is C-PCM, with 1.2 times the van der Waals radii (1.32 Å for H, and at least 2.4 Å for metals) and no surface tensions. The values in a vacuum are on the same structures. There most ions with two or more negative charges don't bind their last electrons, which only the basis holds in. CCSD(T) is a composite estimate of its basis limit in a vacuum, with ωB97M-V's solvation energy added: Hartree–Fock in quadruple zeta, MP2's correlation extrapolated from triple and quadruple zeta (both by PySCF), and Psi4's DLPNO-CCSD(T) less its local MP2 in triple zeta, with its normal cut-offs, but for a tight one on pairs and looser ones on triples. The bases are jun-cc-pV(n+d)Z for H, B to F and Al to Cl, cc-pwCVnZ for the d block, and aug-cc-pwCVnZ less its highest diffuse shell for the heavier p block, with core potentials from Cu on. The d block's outer cores and the heavier p block's d shells are correlated, and other cores are frozen. On 14 small reactions of ours, the local approximation was 0.014 eV (0.6% of their mean size) from canonical CCSD(T) on average, and at most 0.04 eV (3%), and bound every complex a little too weakly.", "charges_and_bond_orders": "Charges, Wiberg's bond orders (both in intrinsic atomic orbitals) and frontier levels are ωB97M-V's in SMD. Atoms are numbered by their lines in that point's own structure, and angles are in degrees.", "free_energies": "A free energy adds to each method's energy the zero-point and thermal terms of a rigid rotor and harmonic oscillator, with Grimme's free-rotor entropy for soft modes, at 1 mol/L. Each state is the lowest arrangement that was found for it, with no symmetry number or entropy of conformers, so values are for one bond. Changes of conformer and of hydrogen bonds, the moves of protons away from an intermediate's centre or within the reactants' and products' complexes, and a metal's uptake of water are all taken to be fast.", "barriers_and_rates": "The barrier is the largest rise in free energy along the path, from the separate reactants, their complex, or any intermediate that is reached before that rise's top. B3LYP-D4, with estimated thermal terms, judges which minima off the path are so reached. But where such a minimum seemed deep enough to raise the barrier, and its way in lay within about 30 kJ/mol of that top, ωB97M-V at 25 °C settles it for all methods. Every method's barrier is along the path that is lowest by ωB97M-V, which needn't be its own lowest. Rates are Eyring's, with no tunnelling or recrossing. The continuum is that of pure water at 25 °C at every temperature, which is a rough stand-in for a hot or concentrated bath, and its own entropy is counted in the energy. Bringing molecules together costs a gas's entropy here, so a barrier from the separate reactants probably grows too fast with temperature, by roughly 15 kJ/mol in 100 K, and these rates give no reliable activation energy."}, "known_errors": "These calculations missed their check against measurements, in every method. On 31 measured rates of molecules in water, ωB97M-V's barriers are 13 kJ/mol (17%) off on average, which is over a hundredfold in rate. It orders 49 of 53 clearly different pairs of molecules' rates rightly, but its differences are about as far off as the measured ones are large. Against 19 etch rates of Si, Ge and their compounds, each taken as one site's barrier, it's 27 kJ/mol (30%) off, and orders only 16 of 21 clear pairs rightly, so it doesn't predict selectivities. Its 22 activation energies are 30 kJ/mol (51%) too low on average. No molecule tested an oxidation, fluoride's attack on Si, or any bond of Si or Ge but Si–O, and nothing tested HfO₂, ZrO₂, a low-k film or any III–V compound but AlN. For Si–O bonds, ωB97M-V's barriers are 13 kJ/mol (19%) too high on average for four methylsiloxanes with H₃O⁺ and OH⁻, but 30 (30%) too low against six etch rates of silica. Water's own path also runs in such a bath, so a barrier above water's doesn't mean that this etchant slows the step. In our own tests, three new searches in place of the one, with an earlier and less thorough way of following them up, moved 102 barriers by 4 kJ/mol (6%) on average, 13 of them by over 10, and by at most 26. Converging and vibrating the structures again in a triple-zeta basis on every atom moved 21 smaller cases' barriers by 1.2 kJ/mol (1.4%) on average, and by at most 4. The forces leave out the grid's response. Adding it, on a finer grid, moved 34 structures' free energies by 0.3 kJ/mol on average (0.4% of a typical barrier), and by at most 3.", "separate_reactants": {"about": "The zero of every level is the cluster alone at 1 mol/L, and the etchant together with its waters at 1 mol/L, each in the continuum. The etchant's waters are arranged as in a further search, for forms with fewer hydrogen bonds, whose softer vibrations lower the free energy. ", "cluster": {"centre": "Si2", "centre's_charge": 1.6, "centre's_neighbours": [{"atoms": "Si2–O5", "group": "O(Si), which leaves", "length_ang": 1.676, "bond_order": 0.69, "charge": -1.01, "hydrogen_bonds_accepted": 0}, {"atoms": "Si2–C1", "group": "CH₃", "length_ang": 1.861, "bond_order": 0.84, "charge": -0.91, "angle_from_the_leaving_atom": 106}, {"atoms": "Si2–C3", "group": "CH₃", "length_ang": 1.864, "bond_order": 0.83, "charge": -0.92, "angle_from_the_leaving_atom": 108}, {"atoms": "Si2–C4", "group": "CH₃", "length_ang": 1.864, "bond_order": 0.83, "charge": -0.92, "angle_from_the_leaving_atom": 108}], "highest_filled_eV": -10.325, "lowest_empty_eV": 0.655, "imaginary_modes_counted_as_real_per_cm": ["32i"]}, "etchant_with_its_waters": {"molecules": "C₂H₄O₂ + 4 H₂O", "highest_filled_eV": -10.804, "imaginary_modes_counted_as_real_per_cm": ["11i"]}}, "mechanism": "direct: no adduct of the new group was found to lie on the path", "lowest_path_found": [{"point": "the reactants' complex", "molecules": "Si₂C₃H₁₂O₄ + C₂H₄O₂ + 4 H₂O", "free_energy_at_25_C_kJ_per_mol": {"ωB97M-V": 15.2, "PBE0-D3(BJ)": 9.9, "r²SCAN-D4": 8.8, "LC-ωPBE-D3(BJ)": 16.4, "ωB97M-V in C-PCM": 21.9}, "energy_without_thermal_terms_by_ωB97M-V_kJ_per_mol": -65.5, "centre": "Si2", "centre's_charge": 1.59, "centre's_neighbours": [{"atoms": "Si2–O5", "group": "O(Si), which leaves", "length_ang": 1.669, "bond_order": 0.7, "charge": -1.01, "hydrogen_bonds_accepted": 0}, {"atoms": "Si2–C1", "group": "CH₃", "length_ang": 1.865, "bond_order": 0.83, "charge": -0.91, "angle_from_the_leaving_atom": 108}, {"atoms": "Si2–C3", "group": "CH₃", "length_ang": 1.865, "bond_order": 0.82, "charge": -0.91, "angle_from_the_leaving_atom": 109}, {"atoms": "Si2–C4", "group": "CH₃", "length_ang": 1.863, "bond_order": 0.83, "charge": -0.91, "angle_from_the_leaving_atom": 107}]}, {"point": "saddle 1", "what": "Between the two ends of its descents, Si2–O16 forms, Si2–O5 breaks and H40 moves from O14 to O5.", "unstable_mode_per_cm": "338i", "that_mode_mostly_changes": ["O14–H40", "O5–H40"], "free_energy_at_25_C_kJ_per_mol": {"ωB97M-V": 95.5, "PBE0-D3(BJ)": 96.2, "r²SCAN-D4": 90.8, "LC-ωPBE-D3(BJ)": 97.5, "ωB97M-V in C-PCM": 99.9}, "energy_without_thermal_terms_by_ωB97M-V_kJ_per_mol": 30.1, "centre": "Si2", "centre's_charge": 1.49, "centre's_neighbours": [{"atoms": "Si2–O5", "group": "OH(Si), which leaves", "length_ang": 1.97, "bond_order": 0.37, "charge": -0.9, "hydrogen_bonds_accepted": 0}, {"atoms": "Si2–C1", "group": "CH₃", "length_ang": 1.877, "bond_order": 0.86, "charge": -0.87, "angle_from_the_leaving_atom": 88}, {"atoms": "Si2–C3", "group": "CH₃", "length_ang": 1.868, "bond_order": 0.86, "charge": -0.88, "angle_from_the_leaving_atom": 95}, {"atoms": "Si2–C4", "group": "CH₃", "length_ang": 1.877, "bond_order": 0.86, "charge": -0.87, "angle_from_the_leaving_atom": 91}, {"atoms": "Si2–O16", "group": "OH₂", "length_ang": 2.073, "bond_order": 0.32, "charge": -0.73, "hydrogen_bonds_accepted": 0, "angle_from_the_leaving_atom": 174}], "other_changing_bonds": [{"atoms": "O5–H40", "length_ang": 1.137, "bond_order": 0.48}, {"atoms": "O14–H40", "length_ang": 1.299, "bond_order": 0.34}], "other_imaginary_modes_counted_as_real_per_cm": ["72i"]}, {"point": "the products' complex", "molecules": "SiC₃H₁₀O + SiH₄O₄ + C₂H₄O₂ + 3 H₂O", "free_energy_at_25_C_kJ_per_mol": {"ωB97M-V": 33.0, "PBE0-D3(BJ)": 26.2, "r²SCAN-D4": 23.2, "LC-ωPBE-D3(BJ)": 35.7, "ωB97M-V in C-PCM": 31.8}, "energy_without_thermal_terms_by_ωB97M-V_kJ_per_mol": -43.5, "centre": "Si2", "centre's_charge": 1.59, "centre's_neighbours": [{"atoms": "Si2–O5", "group": "OH(Si), which leaves", "length_ang": 3.763, "bond_order": 0, "charge": -0.89, "hydrogen_bonds_accepted": 1}, {"atoms": "Si2–C1", "group": "CH₃", "length_ang": 1.863, "bond_order": 0.83, "charge": -0.91}, {"atoms": "Si2–C3", "group": "CH₃", "length_ang": 1.864, "bond_order": 0.83, "charge": -0.91}, {"atoms": "Si2–C4", "group": "CH₃", "length_ang": 1.861, "bond_order": 0.85, "charge": -0.91}, {"atoms": "Si2–O15", "group": "OH", "length_ang": 1.691, "bond_order": 0.69, "charge": -0.85, "hydrogen_bonds_accepted": 2}]}], "barrier": {"at_25_C_kJ_per_mol": {"ωB97M-V": 95.5, "PBE0-D3(BJ)": 96.2, "r²SCAN-D4": 90.8, "LC-ωPBE-D3(BJ)": 97.5, "ωB97M-V in C-PCM": 99.9}, "range_over_the_methods_kJ_per_mol": 9.1, "that_range_as_percent_of_ωB97M-V's_barrier": 10, "by_ωB97M-V_it_runs": "from the separate reactants to saddle 1", "its_parts_by_ωB97M-V_kJ_per_mol": {"energy_in_a_vacuum": 39.1, "the_continuum": -9.0, "zero_point_energy": 4.5, "thermal_enthalpy": -2.5, "minus_T_times_entropy": 63.3}, "the_same_rise_by_the_structures'_B3LYP-D4_kJ_per_mol": 98.1}, "rates": [{"celsius": 25, "barrier_by_ωB97M-V_kJ_per_mol": 95.5, "log10_of_the_rate_per_second_with_1_mol_per_L_of_etchant": {"ωB97M-V": -3.9, "PBE0-D3(BJ)": -4.1, "r²SCAN-D4": -3.1, "LC-ωPBE-D3(BJ)": -4.3, "ωB97M-V in C-PCM": -4.7}, "log10_of_the_dilute_rate_constant_from_the_separate_reactants_by_ωB97M-V_L_per_mol_s": -3.9}, {"celsius": 80, "barrier_by_ωB97M-V_kJ_per_mol": 107.4, "log10_of_the_rate_per_second_with_1_mol_per_L_of_etchant": {"ωB97M-V": -3.0, "PBE0-D3(BJ)": -3.1, "r²SCAN-D4": -2.3, "LC-ωPBE-D3(BJ)": -3.3, "ωB97M-V in C-PCM": -3.7}}], "net_reaction": {"about": "That bond's reaction with the neutral reagent, between separate molecules in the continuum with no explicit water, each at 1 mol/L but for water, which is pure. Against eight measured equilibria, ωB97M-V's net reactions are 28 kJ/mol (109%) too favourable for the four in which HF replaces a borate's OH, and 6 (47%) off on average for the rest.", "smiles": "C[Si](C)(C)O[Si](O)(O)O + O >> C[Si](C)(C)O + O[Si](O)(O)O", "free_energy_at_25_C_kJ_per_mol": {"ωB97M-V": 5.7, "PBE0-D3(BJ)": 6.3, "r²SCAN-D4": 4.5, "LC-ωPBE-D3(BJ)": 8.5, "CCSD(T)": 6.8, "ωB97M-V in C-PCM": 5.8}, "energy_without_thermal_terms_by_ωB97M-V_kJ_per_mol": 23.9}, "starts_in_the_search": 8421, "series": ["Si–OSi(OH)₃, with OH or CH₃ on the centre, in which what changes is the number of CH₃ groups on the centre", "Si(CH₃)₃–OSi(OH)₃ with each etchant"], "structures_ang": {"the separate cluster": ["C 0.528 1.488 2.069", "Si 0.647 0.422 0.548", "C 1.447 1.340 -0.864", "C 1.530 -1.180 0.903", "O -0.928 0.057 0.106", "Si -1.859 -0.747 -0.932", "O -2.754 -1.910 -0.203", "O -0.844 -1.360 -2.069", "O -3.027 0.198 -1.583", "H 0.018 0.955 2.888", "H -0.031 2.415 1.860", "H 1.535 1.771 2.421", "H 0.890 2.262 -1.099", "H 1.481 0.718 -1.773", "H 2.481 1.623 -0.605", "H 1.024 -1.739 1.708", "H 1.561 -1.822 0.007", "H 2.569 -0.990 1.221", "H -2.290 -2.606 0.285", "H -1.220 -1.874 -2.798", "H -2.757 0.979 -2.088"], "the reactants' complex": ["C 2.702 1.558 -0.423", "Si 1.031 0.892 -0.915", "C -0.308 2.134 -0.538", "C 0.998 0.401 -2.712", "O 0.747 -0.498 -0.037", "Si 0.405 -1.173 1.395", "O 1.714 -1.815 2.110", "O -0.625 -2.431 1.155", "O -0.253 -0.052 2.403", "O 3.564 0.020 2.790", "C -3.286 -0.003 -2.162", "C -2.586 -1.139 -1.483", "O -2.653 -1.342 -0.265", "O -1.894 -1.905 -2.292", "O -2.722 0.703 1.621", "O 1.555 1.806 3.357", "O -0.524 -3.857 -1.216", "H 2.959 2.449 -1.020", "H 2.709 1.846 0.640", "H 3.491 0.803 -0.579", "H -0.158 3.048 -1.137", "H -1.303 1.729 -0.778", "H -0.299 2.419 0.526", "H 1.751 -0.376 -2.924", "H 0.009 0.007 -2.994", "H 1.216 1.270 -3.354", "H 0.339 -3.923 -1.653", "H -1.452 -2.169 0.679", "H -1.150 0.305 2.156", "H -2.684 1.561 1.171", "H 4.017 0.341 1.996", "H -2.543 0.610 -2.695", "H -3.985 -0.403 -2.913", "H -3.827 0.610 -1.432", "H 2.452 -1.192 2.354", "H -2.851 0.048 0.898", "H 2.932 0.743 3.030", "H 0.827 1.204 3.073", "H 1.412 1.948 4.305", "H -1.390 -2.655 -1.823", "H -0.335 -3.523 -0.311"], "saddle 1": ["C -1.514 1.266 -0.197", "Si -0.907 -0.232 0.757", "C -1.343 -0.382 2.567", "C 0.009 -1.691 0.014", "O 0.786 0.723 1.073", "Si 1.367 1.681 2.283", "O 2.681 2.441 1.712", "O 0.235 2.731 2.821", "O 1.679 0.829 3.644", "O -2.476 -1.178 -2.479", "C 3.359 1.001 -2.875", "C 2.911 1.180 -1.446", "O 3.673 1.693 -0.597", "O 1.717 0.785 -1.171", "O -2.909 -3.694 1.173", "O -2.674 -1.170 0.214", "O -0.057 -0.020 -3.174", "H -2.540 1.165 -0.576", "H -1.479 2.139 0.474", "H -0.849 1.485 -1.044", "H -0.490 -0.785 3.134", "H -1.593 0.601 2.996", "H -2.203 -1.049 2.722", "H -0.131 -1.740 -1.075", "H -0.395 -2.624 0.438", "H 1.087 -1.657 0.223", "H 0.579 0.235 -2.465", "H -0.196 3.312 2.177", "H 2.391 0.173 3.622", "H -3.578 -3.762 1.872", "H -1.610 -0.756 -2.707", "H 4.405 1.304 -3.006", "H 2.714 1.607 -3.531", "H 3.231 -0.051 -3.174", "H 3.076 2.146 0.836", "H -2.075 -3.935 1.608", "H -3.145 -0.631 -2.916", "H -2.768 -2.100 0.550", "H -2.698 -1.219 -0.781", "H 1.289 0.796 0.056", "H 0.442 -0.614 -3.753"], "the products' complex": ["C 3.804 -0.260 -1.572", "Si 2.232 0.733 -1.442", "C 1.796 1.531 -3.069", "C 2.296 1.967 -0.051", "O -1.368 0.721 -0.349", "Si -2.699 -0.103 -0.859", "O -3.187 0.310 -2.360", "O -3.871 0.236 0.224", "O -2.359 -1.699 -0.991", "O -1.632 -2.499 1.447", "C -1.336 0.897 4.490", "C -1.733 0.703 3.058", "O -0.924 1.284 2.195", "O -2.715 0.043 2.709", "O 0.972 -0.309 -1.011", "O -0.097 -2.213 -2.554", "O 0.932 -1.564 1.438", "H 4.039 -0.752 -0.614", "H 4.654 0.389 -1.842", "H 3.714 -1.040 -2.346", "H 0.847 2.086 -2.991", "H 1.686 0.774 -3.863", "H 2.582 2.239 -3.382", "H 2.488 1.465 0.911", "H 1.343 2.516 0.032", "H 3.100 2.703 -0.219", "H -3.411 1.233 -2.548", "H -3.565 0.207 1.163", "H -2.099 -2.114 -0.117", "H -2.105 -1.875 2.025", "H -0.687 -2.197 1.483", "H -1.099 1.954 4.678", "H -2.132 0.553 5.160", "H -0.419 0.314 4.677", "H -1.166 1.078 1.239", "H -0.472 0.369 -0.626", "H 0.702 -1.035 -1.639", "H 0.236 -3.109 -2.393", "H -0.952 -2.164 -2.068", "H 1.602 -2.263 1.412", "H 1.002 -1.109 0.565"]}, "run_times": ["search by a learned potential (OrbMol-v2) plus a model of solvation (41 atoms): 1,487 s on 32 vCPUs (AMD EPYC).", "convergence of saddles, with the descents to their ends, by B3LYP-D4 in C-PCM water, in PySCF, 4 runs (41 atoms): 1,383 to 3,693 s each on 16 vCPUs (AMD EPYC, Intel Xeon).", "relaxation of the lowest candidates by B3LYP-D4 in C-PCM water, in PySCF, 2 runs (41 atoms): 867 to 1,090 s each on 16 vCPUs (AMD EPYC).", "vibrations by B3LYP-D4 in C-PCM water, in PySCF, 6 runs (41 atoms): 856 to 1,171 s each on 32 vCPUs (AMD EPYC, Intel Xeon).", "def2-TZVPD single points in PySCF, in four functionals in SMD water, and in ωB97M-V also in C-PCM and a vacuum, 5 runs (41 atoms): 806 to 1,188 s each on 16 vCPUs (AMD EPYC, Intel Xeon).", "search by a learned potential (OrbMol-v2) plus a model of solvation, 3 runs (15 to 21 atoms): 20 to 767 s each on 16 vCPUs (AMD EPYC, Intel Xeon).", "relaxation of the lowest candidates by B3LYP-D4 in C-PCM water, in PySCF (21 atoms): 327 s on 8 vCPUs (AMD EPYC).", "vibrations by B3LYP-D4 in C-PCM water, in PySCF, 2 runs (20 to 21 atoms): 231 to 338 s each on 16 vCPUs (AMD EPYC).", "relaxation of the lowest candidates by B3LYP-D4 in C-PCM water, in PySCF, 4 runs (3 to 20 atoms): 17 to 275 s each on 4 vCPUs (AMD EPYC, Intel Xeon).", "search by a learned potential (OrbMol-v2) plus a model of solvation, 2 runs (3 to 9 atoms): 10 to 208 s each on 4 vCPUs (AMD EPYC).", "vibrations by B3LYP-D4 in C-PCM water, in PySCF, 3 runs (3 to 15 atoms): 7 to 264 s each on 4 vCPUs (AMD EPYC).", "def2-TZVPD single points in PySCF, in four functionals in SMD water, and in ωB97M-V also in C-PCM and a vacuum, 5 runs (3 to 21 atoms): 18 to 510 s each on 4 vCPUs (AMD EPYC, Intel Xeon)."]}